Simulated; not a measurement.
{"material": "amorphous SiO₂/largely crystalline HfO₂ with an oxide layer of 50% Ba and 50% La", "family": "dipole layers between amorphous silica and largely crystalline hafnia", "design": {"dopant": "Ba", "codopant": "La", "share": 50}, "added_cations_1e14_per_cm2": {"Ba": 3.63, "La": 3.63}, "method": "Learned potentials made this structure. NEP89 quenched the two films, and PET-MAD relaxed them, and then, with every mass set to 25 u, melted the middle of the stack at 5000 K, held it at 3200 K for 4.5 ps, cooled it to 1400 K in 9 ps and then to 100 K, and relaxed it. r²SCAN at 500 eV (PAW, Γ point, dipole correction) then relaxed it for up to 12 steps, towards 0.12 eV/Å. Atoms tagged 0 stayed where the potentials put them, and those tagged 2 moved as one body. The undoped stacks' and crystalline oxides' values were calculated beforehand in the DFT code, with the same PAW files. A threshold shift is the vacuum step of a blank, which is the same stack with a layer of HfO₂, less this stack's.", "check_against_measurements": "This method missed its check: for six elements, differences between mean shifts were 0.32 V off, where 0.25 was allowed and predicting no change gives 0.44. That supports a large change's direction, and not its size. The other quantities are unchecked. No measured shift was compared for Ba.", "limits": "There is no silicon channel, gate metal or fixed charge, and the layer was put at the interface by hand. The potentials have no explicit long-range electrostatics. PET-MAD's energies favour large dipoles more than r²SCAN's do, so it probably exaggerates differences between layers. The slab's free faces can set its gap. The melt's height is fixed by an assumed volume for each oxide, which the added thickness mostly repeats.", "note": "This is one small glass. Its step scatters from glass to glass by 0.6 to 1.2 V, depending on the layer, so only the mean of many is a prediction. A state's shares are as the DFT code divides it among the atoms, and another division would give other shares.", "zero_of_the_shifts": "The blank only adds HfO₂ to HfO₂, which should shift nothing, yet its vacuum step lies 0.26 ± 0.05 V from that of the stack with no layer, for an unknown cause. So the zero of these shifts is unsure by about that much, and those from the blank were mostly more negative than the measured ones.", "threshold_shift_of_all_cells_V": {"mean": -1.017, "standard_error": 0.071, "cells": 128, "mean_from_the_stack_with_no_layer": -0.752}, "r2SCAN": {"vacuum_step_hafnia_less_silica_eV": -0.754, "slab_gap_eV": 4.259, "highest_filled_state_shares": {"O": 0.91, "Si": 0.0, "Hf": 0.01, "La": 0.04, "Ba": 0.04}, "lowest_empty_state_shares": {"O": 0.51, "Si": 0.03, "Hf": 0.36, "La": 0.05, "Ba": 0.05}, "threshold_shift_V": -0.805, "largest_force_left_eV_per_angstrom": 0.088, "dopants": {"Ba": {"effective_coordination_number": 5.34, "oxygen_bond_angstrom": 2.684, "share_of_its_oxygens_on_Si": 0.17, "share_of_its_oxygens_on_Hf": 0.78}, "La": {"effective_coordination_number": 5.26, "oxygen_bond_angstrom": 2.419, "share_of_its_oxygens_on_Si": 0.44, "share_of_its_oxygens_on_Hf": 0.38}}, "Si_O_Si_bridges": 45, "oxygens_on_one_Si": 6, "O_O_bonds": 0}, "structure_from_the_learned_potentials": {"cell_angstrom": [10.5, 10.5, 30.0], "elements": "O O Si O O O O Si Si O O Si O O O Si O O Si Si Si O O Si O O O Si O O Si Si O O O O O Si Si O O O Si Si O O Si O O Si O O O O O O O O O Si O Si Si O O O O Si Si O O Si O Hf O Hf O Hf Hf O O Hf Hf O O O O Hf O O O O O O O Hf O Hf O Hf O Hf O O Hf O O Hf O O O Hf O Hf O O O O O Hf O O O Hf O O O O Hf Hf O Hf Hf Hf O O O Hf O O O O O Hf La O La O O La La O Ba O O Ba O O O O Ba Ba", "tags": "011101000101001110010010000011001100010010101110111010100001101011110111112211121121222211222112111112122111222222221111121112121221121222211222111111111111111111", "positions_angstrom": [[2.293, 9.936, 7.393], [7.637, 0.391, 10.505], [5.447, 6.27, 12.363], [3.059, 4.553, 11.257], [10.026, 10.475, 7.598], [8.224, 6.625, 10.229], [7.614, 9.796, 6.289], [3.198, 8.731, 6.798], [0.568, 2.601, 8.866], [4.206, 2.382, 12.343], [9.346, 1.275, 5.501], [3.105, 8.062, 13.206], [1.461, 1.271, 8.874], [9.196, 4.045, 5.632], [8.344, 2.216, 15.26], [6.967, 5.691, 9.783], [6.875, 6.63, 13.072], [6.15, 9.936, 8.445], [1.002, 10.329, 8.292], [8.754, 3.472, 10.756], [3.392, 6.002, 7.674], [3.493, 7.612, 7.951], [9.752, 4.675, 11.27], [0.441, 7.893, 5.998], [5.853, 1.203, 6.483], [0.282, 7.858, 7.64], [1.754, 5.787, 7.741], [6.083, 5.442, 6.94], [7.892, 8.801, 11.932], [4.975, 0.403, 10.716], [0.398, 6.431, 8.45], [9.341, 2.633, 6.422], [7.582, 4.179, 9.83], [3.584, 2.427, 9.862], [2.081, 8.043, 5.726], [0.166, 2.857, 7.324], [4.703, 9.292, 6.317], [3.018, 3.926, 9.765], [6.062, 10.117, 6.828], [10.09, 9.16, 5.417], [2.595, 3.768, 13.898], [6.029, 2.026, 8.944], [3.559, 3.908, 12.661], [9.2, 10.286, 6.193], [1.043, 9.482, 9.717], [1.454, 3.827, 9.396], [1.24, 9.898, 11.275], [9.614, 5.577, 7.854], [10.187, 10.369, 11.767], [3.742, 1.393, 11.092], [9.743, 2.529, 9.83], [6.267, 6.156, 8.383], [2.477, 6.873, 14.081], [4.55, 5.86, 6.473], [2.328, 0.648, 11.462], [10.116, 6.56, 5.486], [7.469, 5.895, 6.167], [5.995, 3.833, 6.944], [8.076, 2.392, 7.401], [6.236, 0.549, 9.663], [1.875, 8.716, 12.216], [9.087, 5.544, 6.278], [8.454, 10.315, 11.824], [3.85, 4.76, 8.644], [5.118, 7.104, 15.557], [9.532, 6.95, 12.493], [5.767, 5.843, 10.847], [9.6, 6.25, 11.025], [6.465, 2.39, 7.426], [8.232, 2.81, 12.107], [0.335, 6.662, 10.037], [8.142, 7.675, 13.064], [2.857, 7.254, 20.717], [8.232, 0.85, 20.363], [4.663, 0.6, 22.574], [8.155, 1.862, 24.152], [6.508, 1.884, 20.373], [1.045, 0.741, 20.454], [1.143, 6.154, 20.402], [6.401, 3.013, 24.581], [5.731, 3.892, 15.644], [10.038, 8.652, 19.0], [9.902, 4.448, 23.05], [8.654, 1.976, 18.643], [4.663, 5.85, 22.568], [9.908, 0.571, 24.527], [1.152, 0.605, 22.569], [4.657, 7.109, 24.15], [3.77, 2.216, 19.662], [3.594, 9.282, 14.165], [9.911, 8.263, 24.58], [8.159, 8.578, 22.766], [4.66, 8.577, 22.761], [6.476, 9.847, 20.923], [3.232, 9.001, 17.094], [4.656, 1.862, 24.153], [9.909, 4.661, 20.952], [6.408, 8.888, 19.05], [8.236, 9.928, 18.885], [4.496, 5.944, 20.4], [7.514, 7.241, 19.179], [1.153, 1.862, 24.151], [6.346, 5.06, 20.844], [1.152, 3.329, 22.76], [1.155, 7.113, 24.146], [2.872, 10.123, 20.843], [2.853, 3.365, 16.925], [9.95, 3.359, 19.332], [6.412, 0.572, 24.524], [4.655, 3.324, 22.758], [2.905, 5.82, 24.512], [9.908, 9.7, 23.053], [8.151, 5.855, 22.569], [2.904, 4.443, 23.047], [8.153, 3.328, 22.762], [1.147, 5.853, 22.566], [4.726, 10.171, 18.909], [9.533, 8.388, 17.132], [1.309, 7.531, 18.817], [2.991, 8.717, 19.169], [1.175, 2.202, 19.006], [2.906, 8.26, 24.578], [0.985, 4.794, 18.886], [4.823, 0.832, 20.512], [5.873, 0.312, 15.409], [6.406, 5.82, 24.526], [9.977, 9.937, 20.845], [6.406, 8.262, 24.583], [4.791, 9.018, 15.838], [6.411, 9.695, 23.055], [8.163, 0.604, 22.571], [2.736, 3.701, 18.839], [8.202, 5.84, 20.376], [6.404, 4.447, 23.052], [4.81, 7.624, 19.297], [9.903, 3.014, 24.58], [2.906, 0.571, 24.52], [8.157, 7.11, 24.154], [2.904, 3.012, 24.578], [4.322, 4.986, 18.645], [9.907, 1.992, 20.864], [1.158, 8.58, 22.756], [9.902, 5.821, 24.522], [2.909, 9.696, 23.053], [9.935, 1.985, 13.78], [6.508, 8.856, 17.051], [6.352, 2.252, 14.144], [4.832, 4.911, 13.095], [0.016, 0.355, 15.23], [3.785, 5.128, 15.583], [8.24, 10.352, 16.148], [2.842, 4.692, 20.866], [6.348, 3.181, 18.104], [8.427, 8.166, 14.555], [9.849, 7.173, 20.419], [2.091, 0.946, 16.704], [8.46, 4.69, 18.752], [8.169, 0.498, 13.244], [4.385, 7.483, 12.348], [1.14, 10.024, 18.831], [7.458, 6.494, 16.484], [0.573, 8.263, 15.105]]}, "structure_after_r2SCAN": {"cell_angstrom": [10.5, 10.5, 30.0], "elements": "O O Si O O O O Si Si O O Si O O O Si O O Si Si Si O O Si O O O Si O O Si Si O O O O O Si Si O O O Si Si O O Si O O Si O O O O O O O O O Si O Si Si O O O O Si Si O O Si O Hf O Hf O Hf Hf O O Hf Hf O O O O Hf O O O O O O O Hf O Hf O Hf O Hf O O Hf O O Hf O O O Hf O Hf O O O O O Hf O O O Hf O O O O Hf Hf O Hf Hf Hf O O O Hf O O O O O Hf La O La O O La La O Ba O O Ba O O O O Ba Ba", "tags": "011101000101001110010010000011001100010010101110111010100001101011110111112211121121222211222112111112122111222222221111121112121221121222211222111111111111111111", "positions_angstrom": [[2.293, 9.936, 7.393], [7.644, 0.443, 10.472], [5.448, 6.334, 12.307], [3.021, 4.593, 11.23], [10.026, 10.475, 7.598], [8.238, 6.631, 10.191], [7.614, 9.796, 6.289], [3.198, 8.731, 6.798], [0.568, 2.601, 8.866], [4.178, 2.443, 12.32], [9.346, 1.275, 5.501], [3.093, 8.143, 13.068], [1.461, 1.271, 8.874], [9.196, 4.045, 5.632], [8.44, 2.497, 15.034], [6.986, 5.695, 9.756], [6.863, 6.739, 13.025], [6.15, 9.936, 8.445], [1.002, 10.329, 8.292], [8.724, 3.487, 10.667], [3.392, 6.002, 7.674], [3.493, 7.612, 7.951], [9.741, 4.661, 11.208], [0.441, 7.893, 5.998], [5.853, 1.203, 6.483], [0.282, 7.858, 7.64], [1.754, 5.787, 7.741], [6.083, 5.442, 6.94], [7.95, 8.849, 11.842], [4.972, 0.422, 10.714], [0.398, 6.431, 8.45], [9.341, 2.633, 6.422], [7.6, 4.19, 9.701], [3.583, 2.439, 9.847], [2.081, 8.043, 5.726], [0.166, 2.857, 7.324], [4.703, 9.292, 6.317], [3.008, 3.933, 9.757], [6.062, 10.117, 6.828], [10.09, 9.16, 5.417], [2.54, 3.822, 13.857], [6.029, 2.026, 8.944], [3.517, 3.963, 12.637], [9.2, 10.286, 6.193], [1.049, 9.464, 9.68], [1.444, 3.832, 9.387], [1.231, 9.935, 11.221], [9.614, 5.577, 7.854], [10.2, 10.448, 11.665], [3.742, 1.418, 11.088], [9.74, 2.509, 9.82], [6.267, 6.156, 8.383], [2.493, 7.0, 14.018], [4.55, 5.86, 6.473], [2.325, 0.673, 11.427], [10.116, 6.56, 5.486], [7.469, 5.895, 6.167], [5.995, 3.833, 6.944], [8.076, 2.392, 7.401], [6.232, 0.556, 9.662], [1.828, 8.714, 12.11], [9.087, 5.544, 6.278], [8.487, 10.371, 11.776], [3.85, 4.76, 8.644], [5.126, 7.472, 15.386], [9.524, 6.925, 12.458], [5.805, 5.804, 10.836], [9.605, 6.244, 10.996], [6.465, 2.39, 7.426], [8.121, 2.884, 12.004], [0.354, 6.659, 10.031], [8.181, 7.737, 12.994], [2.811, 7.829, 20.465], [8.197, 1.417, 20.132], [4.626, 1.199, 22.338], [8.118, 2.46, 23.916], [6.461, 2.418, 20.177], [1.012, 1.299, 20.219], [1.103, 6.721, 20.157], [6.364, 3.612, 24.345], [5.806, 4.233, 15.521], [9.986, 9.219, 18.807], [9.864, 5.046, 22.814], [8.597, 2.571, 18.467], [4.625, 6.448, 22.332], [9.871, 1.17, 24.291], [1.114, 1.204, 22.333], [4.62, 7.708, 23.914], [3.726, 2.786, 19.523], [3.568, 9.441, 13.91], [9.873, 8.861, 24.344], [8.121, 9.176, 22.53], [4.622, 9.175, 22.525], [6.427, 10.398, 20.681], [3.181, 9.453, 16.829], [4.618, 2.461, 23.917], [9.886, 5.239, 20.721], [6.374, 9.468, 18.788], [8.203, 10.492, 18.638], [4.463, 6.523, 20.16], [7.457, 7.822, 19.02], [1.115, 2.461, 23.915], [6.303, 5.618, 20.601], [1.115, 3.928, 22.524], [1.117, 7.712, 23.91], [2.841, 10.682, 20.606], [2.889, 3.81, 16.791], [9.918, 3.92, 19.121], [6.374, 1.17, 24.288], [4.618, 3.922, 22.522], [2.867, 6.419, 24.276], [9.87, 10.298, 22.817], [8.113, 6.454, 22.333], [2.866, 5.042, 22.811], [8.115, 3.927, 22.526], [1.109, 6.452, 22.33], [4.677, 10.744, 18.63], [9.472, 8.828, 16.968], [1.265, 8.084, 18.555], [2.952, 9.265, 18.931], [1.142, 2.763, 18.794], [2.868, 8.858, 24.342], [0.951, 5.356, 18.639], [4.778, 1.357, 20.283], [5.787, 0.65, 15.065], [6.368, 6.419, 24.29], [9.937, 10.512, 20.614], [6.368, 8.86, 24.347], [4.767, 9.388, 15.589], [6.373, 10.294, 22.819], [8.126, 1.203, 22.335], [2.694, 4.244, 18.671], [8.166, 6.411, 20.164], [6.366, 5.045, 22.816], [4.78, 8.2, 19.075], [9.865, 3.612, 24.344], [2.868, 1.169, 24.284], [8.119, 7.708, 23.918], [2.867, 3.61, 24.342], [4.259, 5.565, 18.401], [9.88, 2.56, 20.65], [1.12, 9.178, 22.52], [9.864, 6.42, 24.286], [2.871, 10.294, 22.817], [10.031, 2.205, 13.554], [6.474, 9.302, 16.805], [6.413, 2.624, 13.984], [4.799, 4.982, 13.039], [0.139, 0.625, 14.999], [3.855, 5.467, 15.466], [8.256, 10.619, 15.752], [2.803, 5.28, 20.634], [6.311, 3.738, 17.995], [8.524, 8.306, 14.439], [9.82, 7.743, 20.197], [2.142, 1.472, 16.448], [8.441, 5.284, 18.53], [8.23, 0.567, 13.189], [4.359, 7.516, 12.21], [1.105, 10.58, 18.592], [7.47, 6.902, 16.402], [0.785, 8.55, 15.241]]}, "run_times": ["melt and quench of 2 cells with the learned potential PET-MAD, 64 runs (162 atoms): 1,986 to 5,332 s each on 4 vCPUs (AMD EPYC, Intel Xeon).", "r²SCAN relaxation, 128 runs (162 atoms): 138 to 1,000 s each on 16 vCPUs (AMD EPYC, Intel Xeon).", "HSE06 single point, 4 runs (162 atoms): 457 to 751 s each on 16 vCPUs (AMD EPYC)."]}